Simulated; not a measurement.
{"material": "amorphous SiO₂/largely crystalline HfO₂ with an oxide layer of Be, at 3.6×10¹⁴ cations/cm²", "family": "thinner and thicker dipole layers between amorphous silica and largely crystalline hafnia", "design": {"dopant": "Be", "codopant": null, "share": 50, "cations": 4}, "added_cations_1e14_per_cm2": {"Be": 3.63}, "method": "Learned potentials made this structure. NEP89 quenched the two films, and PET-MAD relaxed them, and then, with every mass set to 25 u, melted the middle of the stack at 5000 K, held it at 3200 K for 4.5 ps, cooled it to 1400 K in 9 ps and then to 100 K, and relaxed it. r²SCAN at 500 eV (PAW, Γ point, dipole correction) then relaxed it for up to 12 steps, towards 0.12 eV/Å. Atoms tagged 0 stayed where the potentials put them, and those tagged 2 moved as one body. The undoped stacks' and crystalline oxides' values were calculated beforehand in the DFT code, with the same PAW files. A threshold shift is the vacuum step of a blank, which is the same stack with a layer of HfO₂, less this stack's. The blank's layer has as many cations as this one. What HSE06 adds to the blank is taken from a blank with eight. No cell was tested for whether bonds still join the silica to the hafnia.", "check_against_measurements": "At this dose the method failed its check. With La, Al and Y, mean shifts from the blank were 0.165 V off, where predicting no shift gives 0.166, though the three came out in the measured order. From the stack with no layer, which wasn't the check's zero, they were 0.05 V off. The measured values were interpolated or scaled from other doses, and the other elements and quantities are unchecked at this one. No measured shift was compared for Be.", "limits": "There is no silicon channel, gate metal or fixed charge, and the layer was put at the interface by hand. The potentials have no explicit long-range electrostatics. PET-MAD's energies favour large dipoles more than r²SCAN's do, so it probably exaggerates differences between layers. The slab's free faces can set its gap. The melt's height is fixed by an assumed volume for each oxide, which the added thickness mostly repeats.", "note": "This is one small glass. Its step scatters from glass to glass by 0.6 to 1.2 V, depending on the layer, so only the mean of many is a prediction. A state's shares are as the DFT code divides it among the atoms, and another division would give other shares.", "zero_of_the_shifts": "The blank only adds HfO₂ to HfO₂, which should shift nothing, yet its vacuum step lies 0.21 ± 0.05 V from that of the stack with no layer, for an unknown cause. So the zero of these shifts is unsure by about that much, and those from the blank were mostly more negative than the measured ones.", "threshold_shift_of_all_cells_V": {"mean": 0.007, "standard_error": 0.064, "cells": 128, "mean_from_the_stack_with_no_layer": 0.22}, "r2SCAN": {"vacuum_step_hafnia_less_silica_eV": -1.079, "slab_gap_eV": 4.47, "highest_filled_state_shares": {"O": 0.95, "Si": 0.0, "Hf": 0.04, "Be": 0.0}, "lowest_empty_state_shares": {"O": 0.4, "Si": 0.0, "Hf": 0.59, "Be": 0.01}, "threshold_shift_V": -0.249, "largest_force_left_eV_per_angstrom": 0.1, "dopants": {"Be": {"effective_coordination_number": 2.96, "oxygen_bond_angstrom": 1.531, "share_of_its_oxygens_on_Si": 0.1, "share_of_its_oxygens_on_Hf": 0.9}}, "Si_O_Si_bridges": 43, "oxygens_on_one_Si": 10, "O_O_bonds": 0}, "structure_from_the_learned_potentials": {"cell_angstrom": [10.5, 10.5, 27.0], "elements": "O Si O O Si O O O Si O O O Si Si O O Si O O Si Si Si O O O O O O O Si Si O O Si O Si Si O Si O O O O O O O Si O O Si O Si O Si O Si O O O Si O O O Si O O Si Si O O O O O O Hf O O Hf O Hf O Hf O O Hf O O O O O O Hf O O Hf Hf O O Hf O Hf O O O O O O Hf Hf Hf O Hf O Hf Hf O Hf O O O O Hf O O O Hf Hf O O Hf O O O Hf O O Hf O O O Hf O O O Be O Be O O Be Be O", "tags": "11101001111001111000000001101101110011010000100011111010011010010000101122212222121121212211212111112211211111222112112211221221122212111222122111111111", "positions_angstrom": [[9.823, 6.669, 11.633], [0.273, 7.949, 11.248], [5.967, 6.157, 9.119], [5.727, 4.44, 7.33], [4.694, 8.93, 11.285], [9.86, 3.636, 5.93], [4.069, 10.345, 7.669], [7.662, 7.621, 10.479], [1.736, 0.862, 13.984], [6.861, 3.832, 9.689], [4.902, 8.288, 12.726], [3.89, 1.062, 5.327], [5.192, 7.603, 6.115], [6.007, 0.991, 10.86], [0.941, 4.672, 9.85], [3.218, 5.785, 9.172], [1.615, 6.029, 9.279], [2.062, 2.992, 5.679], [9.553, 6.292, 6.088], [6.739, 4.906, 8.488], [4.602, 10.347, 6.124], [10.162, 10.208, 6.556], [0.714, 2.523, 7.867], [4.682, 3.587, 5.242], [3.867, 2.398, 7.585], [8.22, 8.26, 12.96], [2.25, 1.481, 12.529], [0.279, 1.008, 5.759], [8.791, 2.115, 8.987], [8.516, 8.578, 9.45], [3.622, 2.554, 5.966], [1.382, 7.337, 10.236], [6.011, 9.883, 11.009], [8.226, 7.062, 11.938], [6.201, 0.14, 6.291], [4.479, 6.776, 8.958], [1.182, 7.792, 14.181], [0.469, 2.064, 10.336], [4.22, 1.172, 8.611], [3.109, 1.312, 9.814], [7.399, 4.626, 5.354], [4.439, 8.884, 5.417], [8.222, 4.952, 7.802], [5.248, 6.187, 5.32], [5.674, 1.294, 9.289], [1.017, 6.368, 7.796], [5.783, 4.693, 5.738], [9.318, 7.638, 8.424], [0.631, 4.072, 12.401], [0.287, 3.62, 10.899], [0.95, 8.389, 12.676], [3.288, 0.97, 11.412], [1.908, 1.873, 15.277], [8.778, 4.847, 6.255], [6.985, 1.751, 15.556], [7.301, 9.563, 6.794], [8.658, 9.953, 6.015], [0.125, 0.634, 13.891], [3.361, 9.855, 11.396], [10.303, 7.266, 7.18], [7.394, 1.748, 11.21], [10.142, 0.188, 8.11], [4.367, 7.405, 7.485], [8.037, 2.871, 10.202], [7.586, 9.566, 8.397], [0.325, 8.695, 6.526], [10.347, 1.604, 8.878], [0.586, 2.57, 6.251], [9.137, 3.767, 10.99], [6.732, 8.081, 6.392], [9.789, 9.052, 10.478], [4.437, 7.918, 10.082], [8.732, 9.458, 19.743], [5.233, 6.735, 19.942], [1.734, 8.209, 21.328], [6.912, 0.276, 17.979], [3.475, 1.813, 21.752], [10.48, 0.373, 20.222], [5.226, 4.206, 19.746], [10.48, 5.622, 20.229], [7.87, 5.66, 12.692], [5.235, 8.208, 21.333], [3.762, 5.466, 18.139], [3.827, 2.83, 17.325], [6.981, 0.371, 20.229], [4.204, 8.078, 16.533], [6.979, 1.811, 21.757], [10.283, 2.745, 17.213], [10.483, 9.504, 21.695], [1.731, 6.734, 19.94], [6.276, 7.965, 14.832], [8.752, 4.154, 17.616], [1.73, 1.485, 19.936], [6.785, 8.219, 17.655], [8.727, 2.958, 21.333], [1.582, 9.164, 17.615], [3.33, 10.263, 18.038], [5.286, 5.408, 16.043], [8.786, 1.191, 14.444], [2.747, 7.29, 14.461], [1.727, 2.957, 21.329], [6.986, 9.504, 21.705], [1.918, 4.759, 15.986], [9.025, 3.124, 14.117], [3.483, 7.065, 21.752], [0.231, 0.229, 18.086], [7.06, 2.947, 17.769], [5.295, 4.105, 17.672], [10.358, 6.77, 16.527], [3.306, 6.189, 16.348], [10.48, 1.81, 21.753], [3.481, 5.622, 20.227], [8.732, 6.735, 19.941], [5.17, 9.544, 17.559], [1.928, 3.038, 16.817], [8.73, 1.488, 19.94], [9.576, 4.855, 13.415], [9.063, 0.429, 16.321], [3.485, 9.507, 21.704], [10.484, 7.062, 21.756], [8.696, 7.897, 16.106], [8.586, 9.296, 17.575], [5.238, 9.455, 19.747], [5.231, 1.484, 19.943], [7.05, 5.478, 18.055], [8.734, 8.208, 21.33], [6.98, 5.62, 20.23], [10.237, 5.461, 18.072], [2.734, 10.091, 14.266], [3.48, 0.371, 20.226], [6.971, 4.253, 21.707], [1.737, 9.456, 19.742], [0.775, 8.646, 15.525], [5.227, 2.959, 21.332], [7.254, 10.401, 13.962], [1.833, 7.191, 17.261], [6.977, 6.715, 16.247], [8.722, 4.207, 19.749], [6.985, 7.061, 21.758], [1.728, 4.206, 19.746], [4.253, 8.787, 14.529], [10.473, 4.253, 21.703], [3.476, 4.256, 21.704], [5.156, 10.32, 15.67], [10.058, 1.231, 17.179], [8.669, 5.358, 15.935], [7.218, 8.822, 13.882], [4.787, 1.548, 11.791], [0.206, 6.432, 14.404], [7.032, 1.594, 17.071], [6.286, 0.56, 14.972], [10.257, 8.245, 18.005]]}, "structure_after_r2SCAN": {"cell_angstrom": [10.5, 10.5, 27.0], "elements": "O Si O O Si O O O Si O O O Si Si O O Si O O Si Si Si O O O O O O O Si Si O O Si O Si Si O Si O O O O O O O Si O O Si O Si O Si O Si O O O Si O O O Si O O Si Si O O O O O O Hf O O Hf O Hf O Hf O O Hf O O O O O O Hf O O Hf Hf O O Hf O Hf O O O O O O Hf Hf Hf O Hf O Hf Hf O Hf O O O O Hf O O O Hf Hf O O Hf O O O Hf O O Hf O O O Hf O O O Be O Be O O Be Be O", "tags": "11101001111001111000000001101101110011010000100011111010011010010000101122212222121121212211212111112211211111222112112211221221122212111222122111111111", "positions_angstrom": [[9.728, 6.664, 11.504], [0.179, 7.95, 11.143], [5.95, 6.138, 9.137], [5.727, 4.44, 7.33], [4.677, 8.95, 11.203], [9.86, 3.636, 5.93], [4.069, 10.345, 7.669], [7.58, 7.637, 10.402], [1.56, 0.846, 13.864], [6.863, 3.832, 9.688], [4.878, 8.187, 12.576], [3.89, 1.062, 5.327], [5.192, 7.603, 6.115], [5.998, 1.014, 10.852], [0.942, 4.668, 9.848], [3.218, 5.79, 9.195], [1.612, 6.025, 9.273], [2.062, 2.992, 5.679], [9.553, 6.292, 6.088], [6.739, 4.906, 8.488], [4.602, 10.347, 6.124], [10.162, 10.208, 6.556], [0.714, 2.523, 7.867], [4.682, 3.587, 5.242], [3.867, 2.398, 7.585], [8.152, 8.224, 12.889], [2.222, 1.535, 12.497], [0.279, 1.008, 5.759], [8.793, 2.122, 8.988], [8.476, 8.578, 9.413], [3.622, 2.554, 5.966], [1.335, 7.345, 10.19], [5.986, 9.905, 10.948], [8.137, 7.047, 11.843], [6.201, 0.14, 6.291], [4.479, 6.776, 8.958], [1.036, 7.804, 14.006], [0.46, 2.063, 10.338], [4.22, 1.172, 8.611], [3.112, 1.306, 9.81], [7.399, 4.626, 5.354], [4.439, 8.884, 5.417], [8.222, 4.952, 7.802], [5.248, 6.187, 5.32], [5.675, 1.334, 9.282], [1.017, 6.368, 7.796], [5.783, 4.693, 5.738], [9.318, 7.638, 8.424], [0.605, 4.077, 12.41], [0.301, 3.621, 10.908], [0.831, 8.447, 12.536], [3.282, 1.007, 11.414], [1.637, 1.781, 15.219], [8.778, 4.847, 6.255], [6.807, 1.728, 15.251], [7.301, 9.563, 6.794], [8.658, 9.953, 6.015], [-0.034, 0.633, 13.611], [3.369, 9.891, 11.441], [10.303, 7.266, 7.18], [7.404, 1.747, 11.214], [10.142, 0.188, 8.11], [4.367, 7.405, 7.485], [8.042, 2.88, 10.201], [7.586, 9.566, 8.397], [0.325, 8.695, 6.526], [10.347, 1.604, 8.878], [0.586, 2.57, 6.251], [9.137, 3.781, 10.994], [6.732, 8.081, 6.392], [9.712, 9.088, 10.427], [4.388, 8.006, 9.968], [8.547, 9.409, 19.439], [5.047, 6.686, 19.638], [1.548, 8.16, 21.024], [6.744, 0.249, 17.671], [3.289, 1.765, 21.448], [10.294, 0.324, 19.918], [5.04, 4.157, 19.441], [10.294, 5.573, 19.925], [7.736, 5.642, 12.544], [5.049, 8.16, 21.028], [3.572, 5.412, 17.843], [3.642, 2.78, 17.087], [6.795, 0.322, 19.925], [4.056, 8.026, 16.272], [6.793, 1.762, 21.453], [10.065, 2.692, 16.995], [10.297, 9.456, 21.391], [1.545, 6.686, 19.636], [6.122, 7.982, 14.656], [8.566, 4.096, 17.323], [1.544, 1.436, 19.632], [6.637, 8.186, 17.402], [8.541, 2.909, 21.029], [1.417, 9.135, 17.329], [3.164, 10.217, 17.754], [5.109, 5.371, 15.759], [8.581, 1.13, 14.112], [2.592, 7.272, 14.226], [1.542, 2.908, 21.025], [6.8, 9.456, 21.401], [1.737, 4.689, 15.749], [8.866, 3.06, 13.901], [3.297, 7.016, 21.448], [0.029, 0.174, 17.771], [6.871, 2.905, 17.466], [5.111, 4.054, 17.37], [10.203, 6.731, 16.297], [3.134, 6.128, 16.051], [10.294, 1.761, 21.449], [3.295, 5.573, 19.923], [8.546, 6.686, 19.637], [5.017, 9.498, 17.281], [1.72, 3.038, 16.702], [8.544, 1.439, 19.636], [9.418, 4.815, 13.299], [8.892, 0.383, 15.982], [3.299, 9.458, 21.399], [10.298, 7.014, 21.452], [8.539, 7.84, 15.865], [8.445, 9.265, 17.288], [5.052, 9.407, 19.443], [5.045, 1.435, 19.639], [6.876, 5.437, 17.756], [8.548, 8.16, 21.026], [6.794, 5.572, 19.926], [10.065, 5.386, 17.792], [2.531, 10.058, 14.142], [3.294, 0.322, 19.922], [6.785, 4.204, 21.402], [1.551, 9.407, 19.438], [0.602, 8.669, 15.321], [5.041, 2.91, 21.027], [7.002, 10.372, 13.644], [1.684, 7.155, 16.971], [6.819, 6.678, 15.99], [8.536, 4.159, 19.444], [6.799, 7.012, 21.453], [1.542, 4.157, 19.442], [4.084, 8.773, 14.312], [10.287, 4.204, 21.398], [3.29, 4.207, 21.399], [4.972, 10.319, 15.41], [9.896, 1.18, 16.831], [8.529, 5.292, 15.618], [7.027, 8.802, 13.665], [4.786, 1.576, 11.788], [0.087, 6.44, 14.212], [6.857, 1.556, 16.762], [6.076, 0.56, 14.672], [10.103, 8.193, 17.761]]}, "run_times": ["melt and quench of 2 cells with the learned potential PET-MAD, 64 runs (152 atoms): 2,042 to 4,110 s each on 4 vCPUs (AMD EPYC, Intel Xeon).", "r²SCAN relaxation, 128 runs (152 atoms): 95 to 919 s each on 16 vCPUs (AMD EPYC, Intel Xeon).", "HSE06 single point, 4 runs (152 atoms): 384 to 696 s each on 16 vCPUs (AMD EPYC, Intel Xeon)."]}